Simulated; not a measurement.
{"formula": "HfS2", "space_group": "Fd-3m", "property": "point defect", "of": {"defect": "F on S's site"}, "method": {"name": "HSE06 supercell at one k-point, with the atoms held where r²SCAN left them after a search in PBEsol, and corrected for its size", "program": "VASP 6.6.1, with our DFT code for the band gap and the permittivities, and pydefect 0.10.1 for the correction"}, "notes": ["Charges from +1 to −1 were calculated, in a supercell of 48 atoms whose images lie 10.4 Å apart. There, at one mean-value k-point, away from Γ, VASP relaxed seven defect structures with PBEsol, and then, with r²SCAN, the best at each charge that the defect held. A relaxation stops, often at its first step in the second functional, once it is predicted to gain under 4 meV more in the first or 8 meV in the second, and that gain is counted. One that runs out of steps may have up to 50 meV left. The size correction (after Kumagai and Oba) uses a static permittivity of 34.", "Only the nearest neighbours are listed, so longer bonds may be left out.", "A shallow level's depth isn't the hybrid's own, since the model takes its mass and permittivity from the study in r²SCAN."], "caution": "Some of these results are doubtful; see the notes after them.", "structure": {"origin_choice": 2, "cell": {"a": 10.359}, "sites": [["Hf", "16c", 0, 0, 0], ["S", "32e", 0.246, 0.246, 0.246]], "relaxed_in": "r²SCAN", "starting_structure": "a calculated one from the Alexandria database"}, "values": {"host_band_gap_eV": 1.43, "stable_charges": [1, 0], "transition_levels": [{"charges": "+1/0", "above_valence_band_eV": 1.43, "below_conduction_band_eV": 0.0, "kind": "shallow donor"}]}, "ground_state": {"method": "r²SCAN", "program": "our DFT code", "energy_above_hull_meV_per_atom": 9, "magnetic_order": "none"}, "notes_on_the_results": {"notes": ["VASP then ran HSE06 on two of the defect's structures and on the perfect cell, with the atoms held. Those are the states that were stable in r²SCAN or might become so, and the hybrid hasn't tested any other charge. The valence-band top is the perfect cell's highest level, moved by r²SCAN's step from its k-point to the true top, and the gap of 1.4 eV is HSE06's by our DFT code. These values leave out spin–orbit coupling, which narrows the ground state's gap by 0.05 eV.", "As the Fermi level rises through the gap, the defect's charge goes from +1 to 0. (+1/0) is shallow: no deeper state of its electron was found, and a hydrogen-like model with a calculated band mass of 0.37 free-electron masses binds it by under 0.01 eV. No negative state was found to be stable in the gap.", "Counting from the valence-band top, the study from r²SCAN's energies, in the same gap, has (+1/0) shallow, under 0.01 eV from the conduction-band bottom by a hydrogen-like model.", "At a charge of +1, it has 3 Hf at 2.28 to 2.39 Å, where S had 3 Hf at 2.55 Å, and lies 0.6 Å off the site.", "In HSE06 some of the charge is in a band at a charge of 0, so that state is left out.", "At a charge of −1 the extra electrons spread widely from each of the search's usual starting structures that settled in PBEsol, whose conduction band lies too low. So two distorted starting structures were relaxed again at a k-point where that band lies 0.43 eV higher. None gave a settled structure with those electrons localised in the gap. A DX centre isn't ruled out.", "These further numbers aren't settled. A state at a charge of 0 isn't counted, since some of the charge is in a band. If it is counted, then by HSE06's own states, at +1 and 0, (+1/0) lies 0.32 eV inside the conduction band. The energy of so spread an electron depends on the cell. At its one k-point, the perfect crystal's lowest empty level lies 0.53 eV above the conduction-band bottom, and the electron gains up to 0.12 eV by exchange with itself.", "The remaining notes are on the crystal's structure and ground state.", "The crystal lies 9 meV per atom above another structure of this formula, one from the Materials Project in space group P-3m1.", "At its size, the gap in r²SCAN is typically 20 to 40% too narrow, by our tests, and can be under half the real one."], "on_the_method": {"known_error": "Twenty donors' levels were 0.13 eV from measured ones on average, but the eight deeper than 0.1 eV were 0.3 off and the worst 1.2."}}, "run_times": {"this_property": ["Our DFT code, HSE06 single point (12 atoms, 4×4×4 k-mesh): 33 s on 16 vCPUs (AMD EPYC).", "Our DFT code, r²SCAN single point with band energies (12 atoms, 4×4×4 k-mesh, bands at 4 k-points): 11 s on 4 vCPUs (AMD EPYC).", "Our DFT code, r²SCAN DFPT Γ-point phonons, permittivity and Born charges with their ground state (12 atoms, 5×5×5 k-mesh, further k-points of its own for the field's response): 56 s on 16 vCPUs (AMD EPYC).", "pydefect, finite-size charge corrections, 7 runs: 2 to 3 s each on 4 vCPUs, summing to 18 s.", "Its runs, timed or not, include those on the perfect crystal, and the semilocal search for the defect's structures."]}}